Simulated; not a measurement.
{"formula": "KBiTeO6", "space_group": "P312", "property": "spin–orbit splittings at the band edges", "method": {"name": "r²SCAN with spin–orbit coupling", "program": "dft", "known_error": "In our tests on 11 semiconductors with no atom heavier than tellurium, r²SCAN's split-off energies were typically 5% under the measured ones (in Carrier and Wei, arXiv:cond-mat/0403409), while its gaps are usually too narrow, and its spin splittings have had only one test against measurement (Sakano et al., arXiv:1205.3005)."}, "notes": ["The bands, and so the gap, were made self-consistent with spin–orbit coupling, with no atom moved.", "Coordinates of k are in the reciprocal axes of the conventional cell.", "The remaining notes are on the crystal's structure and ground state.", "The gap in r²SCAN is typically 20 to 30% too narrow, by our tests."], "structure": {"cell": {"a": 5.412, "c": 5.936}, "sites": [["K", "1a", 0, 0, 0], ["Bi", "1d", "1/3", "2/3", 0.5], ["Te", "1f", "2/3", "1/3", 0.5], ["O", "6l", 0.3929, 0.0235, 0.6893]], "relaxed_in": "r²SCAN", "starting_structure": "a calculated one from the Alexandria database"}, "values": {"r²SCAN_gap_without_the_coupling_eV": 2.1, "r²SCAN_gap_with_the_coupling_eV": 2.12, "valence_top_at": "near k = (0.67, −0.33, 0.21)", "conduction_bottom_at": "Γ", "valence_spin_splitting_meV": 7, "conduction_spin_splitting_meV": 0, "conduction_spin_splitting_coefficient_α_eV_Å": "under 0.05"}, "ground_state": {"method": "r²SCAN", "program": "dft", "energy_above_hull_meV_per_atom": 40, "magnetic_order": "none"}, "notes_on_the_results": {"notes": ["Without the coupling, neither edge is a threefold level that lies clear of the other bands, so no split-off energy is given.", "Spins at the valence edge: the band's two branches lie 6.6 meV apart. The edge is a valley away from the k-points at which time reversal makes them meet, so it has no linear coefficient.", "Spins at the conduction edge: the band's two branches lie within 1 meV of each other. Near Γ they have no splitting that is linear in k, or one with a coefficient under 0.05 eV Å. The fit gives about 0.007, which is too small to be resolved here."]}, "run_times": {"this_property": ["r²SCAN+SOC single point with band energies (9 atoms, 81 k-points, with a search for the band edges over many further k-points): 21 s on 16 vCPUs (Intel Xeon)."]}}